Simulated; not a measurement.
{"formula": "CaPtO3", "space_group": "Cmcm", "property": "a first look at the mean thermal expansion and, from orthorhombic up, each axis's", "method": {"name": "quasi-harmonic phonons in a learned potential, starting from the crystal as relaxed in r²SCAN", "program": "the learned potential PET-OMat", "settings": {"potential": "PET-OMat"}, "run_in": "PET-OMat", "by_quantity": ["bulk modulus: PET-OMat, Reuss's bound at 300 K, on a structure that the potential relaxed and DFT didn't", "Grüneisen parameter: PET-OMat, quasi-harmonic to first order, on a structure that the potential relaxed and DFT didn't, at 300 K", "heat capacity: PET-OMat, quasi-harmonic to first order, at constant pressure, on a structure that the potential relaxed and DFT didn't, at 300 K", "linear thermal expansion: PET-OMat, quasi-harmonic to first order, on a structure that the potential relaxed and DFT didn't, at 300 K; a mean over directions", "mean linear thermal expansion: PET-OMat, quasi-harmonic to first order, on a structure that the potential relaxed and DFT didn't; a mean over directions"], "in_general": "The potential, not DFT, relaxes the crystal, whose phonons are calculated with it pulled and pushed. Grüneisen's relation gives the expansion, at the volume of 0 K. A potential's phonons can change erratically with strain. Which axis expands most is often wrong. The potential gives the forces and stresses. Our own scripts relax the crystal and take its compliance and force constants by finite differences, phonopy interpolates those, and the scripts sum over the modes.", "caveats": ["This first-order formula was chosen here over the full quasi-harmonic one because it matched measured expansions better, and this crystal may have been among those compared."]}, "caution": "Some of these results are doubtful; see the notes after them.", "values": {"mean_linear_thermal_expansion_at_300_K_by_a_learned_potential_in_10⁻⁶/K": 9.1, "mean_linear_thermal_expansion_from_300_to_1000_K_by_a_learned_potential_in_10⁻⁶/K": 10.7, "mean_Grüneisen_parameter_at_300_K_by_a_learned_potential": 1.41, "thermal_pressure_coefficient_at_300_K_by_a_learned_potential_in_MPa/K": 3.84, "Reuss_bulk_modulus_at_300_K_by_a_learned_potential_in_GPa": "136.7 (and 146.2 at 0 K without vibrations)", "heat_capacity_at_constant_pressure_at_300_K_by_a_learned_potential_in_J/(K·mol_of_atoms)": 19.7, "thermal_expansion_along_a_at_300_K_by_a_learned_potential_in_10⁻⁶/K": 8.6, "thermal_expansion_along_b_at_300_K_by_a_learned_potential_in_10⁻⁶/K": 7.2, "thermal_expansion_along_c_at_300_K_by_a_learned_potential_in_10⁻⁶/K": 11.6}, "structure": {"cell": {"a": 3.142, "b": 9.892, "c": 7.35}, "sites": [["Ca", "4c", 0, 0.2496, 0.25], ["Pt", "4a", 0, 0, 0], ["O", "4c", 0, 0.9168, 0.25], ["O", "8f", 0, 0.372, 0.5473]], "relaxed_in": "r²SCAN", "starting_structure": "a measured one from the Crystallography Open Database"}, "notes_on_the_results": {"notes": ["Thermal expansion, quasi-harmonic to first order, in the learned potential PET-OMat, which learned PBE. The potential itself relaxed the crystal, to 11.81 Å³ per atom, and every value here is for that structure, which DFT didn't relax. The phonons are on a dense mesh, with the crystal pulled and pushed a little. The axes are those of its cell in Cmcm, with a = 3.18, b = 10.01 and c = 7.42 Å. The values along them are very unsure: the length of our pulls alone can part two equivalent directions by 10 × 10⁻⁶/K, as it did when hcp Zr was treated as orthorhombic. It leaves out electrons, spins, defects, melting and other changes of phase, and any anharmonicity beyond the modes' shift with strain.", "At 300 K the mean linear coefficient is 9.1 × 10⁻⁶/K: 8.6 along a, 7.2 along b and 11.6 along c. The mean coefficient is 3.8 at 100 K, 7.3 at 200 K, 10.1 at 400 K, 10.6 at 500 K, 11.0 at 700 K, 11.3 at 1000 K and 11.4 at 1300 K, and averages 10.7 from 300 to 1000 K. The modes and the stiffness are kept as at 0 K, so a real crystal's coefficient usually rises further when hot.", "At 300 K the coefficient is the mean Grüneisen parameter, 1.41, times the heat capacity, 2.72 J/(K cm³), over three times the bulk modulus, 140.1 GPa by Reuss's bound, all at the volume that zero-point motion gives at 0 K. The first two multiply to the thermal pressure coefficient, by which the pressure rises at fixed volume: 3.84 MPa/K.", "The lowest third of the modes, at 151 cm⁻¹ on average and with 48% of their kinetic energy on Pt, have a Grüneisen parameter of 1.65, and add 4.4 × 10⁻⁶/K to the mean coefficient. For the middle third (349 cm⁻¹, 74% on O) those are 1.15 and 2.5, and for the highest (531 cm⁻¹, 95% on O) 1.39 and 2.3.", "If the cell were held, the thermal pressure would grow by 3.90 along a, 3.40 along b and 4.50 along c, in MPa/K. The compliances that turn that into strain, at the volume of 0 K, are S₁₁ = 3.59, S₂₂ = 7.06, S₃₃ = 4.51, S₁₂ = −1.46, S₁₃ = −0.09 and S₂₃ = −2.46 per TPa.", "Zero-point motion changes the static crystal's volume by +0.82%, and warming to 300 K by a further +0.47%. That takes the bulk modulus from the static crystal's 146.2 GPa to 136.7. The heat capacity at 300 K is 19.5 J/(K·mol of atoms) at constant volume, and 19.7 at constant pressure."], "on_the_method": {"caveats": ["The phonons are on a dense mesh, with the crystal pulled and pushed a little. The axes are those of its cell in Cmcm, with a = 3.18, b = 10.01 and c = 7.42 Å. The values along them are very unsure: the length of our pulls alone can part two equivalent directions by 10 × 10⁻⁶/K, as it did when hcp Zr was treated as orthorhombic. It leaves out electrons, spins, defects, melting and other changes of phase, and any anharmonicity beyond the modes' shift with strain."]}}, "run_times": {"this_calculation": ["The learned potential PET-OMat, relaxation (10 atoms): 7 s on 4 vCPUs (Intel Xeon).", "The learned potential PET-OMat, relaxation, and quasi-harmonic phonons in supercells (10-atom unit cell): 1.9 min on 4 vCPUs (Intel Xeon).", "Together these used 8.1 vCPU-minutes."]}}